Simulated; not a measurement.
{"formula": "CsVO3", "space_group": "Pbcm", "property": "an insulator's quasiparticle gap, as photoemission measures it", "method": {"name": "G₀W₀, starting from the crystal as relaxed in r²SCAN", "program": "dft", "settings": {"start": "PBE"}, "as_run": ["G₀W₀ from PBE, by the DFT code, on the structure that r²SCAN relaxed in the DFT code, with the screening's full dependence on frequency and without spin–orbit coupling or phonons."], "by_quantity": ["band gap, least direct gap: G₀W₀ from PBE"], "in_general": "One step of many-body perturbation theory corrects a starting functional's band edges for screened exchange and correlation. Excitons, phonons and spin–orbit coupling, which usually lower absorption edges, are left out. Started from r²SCAN it averaged 0.1 eV above 24 simple solids' measured gaps, and started from HSE06 0.3, scattering by 0.2. Those tests extrapolated the basis, where this calculation takes the DFT code's correction for it, and their errors needn't hold where compact d or f levels form a band edge. The DFT code calculates the quasiparticle levels. Our own scripts extrapolate them in k-points, apply the DFT code's correction for the incomplete basis, interpolate the corrections onto the crystal's denser bands, and for heavy atoms may estimate spin–orbit coupling from its effect in r²SCAN.", "caveats": ["One step of GW depends on its start. From PBE it usually leaves gaps too narrow, most with shallow filled d levels, or where it more than doubles PBE's gap."]}, "notes": ["G₀W₀ from PBE, by the DFT code, on the structure that r²SCAN relaxed in the DFT code, with the screening's full dependence on frequency and without spin–orbit coupling or phonons."], "caution": "Some of these results are doubtful; see the notes after them.", "values": {"band_gap_by_G₀W₀_from_PBE_in_eV": 5.42, "least_direct_gap_by_G₀W₀_from_PBE_in_eV": 5.45, "excess_of_the_least_direct_gap_over_the_band_gap_by_G₀W₀_from_PBE_in_eV": 0.03}, "structure": {"cell": {"a": 5.458, "b": 12.305, "c": 5.783}, "sites": [["Cs", "4d", 0.0859, 0.0977, 0.25], ["V", "4d", 0.4494, 0.8279, 0.25], ["O", "4c", 0.4588, 0.25, 0], ["O", "4d", 0.1514, 0.8471, 0.25], ["O", "4d", 0.4102, 0.4451, 0.25]], "relaxed_in": "r²SCAN", "starting_structure": "a measured one from the Crystallography Open Database"}, "notes_on_the_results": {"notes": ["Band gap by G₀W₀: 5.42 eV, indirect, from a point near k = (0.5, 0, 0.36) to the zone-boundary point k = (0.5, 0, 0). The least direct gap is 5.45 eV, at the zone-boundary point k = (0.5, 0, 0). Other k-points, in another valley or along a flat band, lie so near an edge in energy that whether the gap is direct is too close to tell. Taken at face value, the valence band is 0.02 eV lower at the zone-boundary point k = (0.5, 0.5, 0.5) than at a point near k = (0.5, 0, 0.36), and the conduction band is 0.04 eV higher at the zone-boundary point k = (0.5, 0.5, 0) than at the zone-boundary point k = (0.5, 0, 0). Here k is in the reciprocal axes of the conventional cell.", "In PBE, G₀W₀'s two edge states lie 3.15 eV apart. The quasiparticles' weights Z are 0.72 at the top and 0.74 at the bottom.", "Convergence: 18 k-points, with the screening and the empty bands cut off at 100 eV, give an unconverged 5.72 eV between the final edge states. Extrapolating the mesh, from 8 and 18 points, changes that by −0.01 eV. The DFT code's own correction for the incomplete basis, taken from two further runs on that finer mesh, one without it and one with it and with the program's own choice of bands and screening cutoff, changes those states' separation by −0.30 eV. An edge lies between the mesh's points, where the correction is interpolated. The numerical error is about ±0.25 eV, mostly from the basis. That error's share from the basis isn't measured for this crystal, but is taken as 40% of the correction, and at least 0.25 eV.", "The compact d levels of V converge very slowly with the basis in GW, so where they form a band edge, the gap rests on the DFT code's correction for that basis, and may be off by a few tenths of an eV. But its accuracy isn't established for V, where the error may be larger. Spin–orbit coupling changes r²SCAN's gap by under 0.02 eV."], "on_the_method": {"caveats": ["The compact d levels of V converge very slowly with the basis in GW, so where they form a band edge, the gap rests on the DFT code's correction for that basis, and may be off by a few tenths of an eV. But its accuracy isn't established for V, where the error may be larger.", "An edge lies between the mesh's points, where the correction is interpolated. The numerical error is about ±0.25 eV, mostly from the basis. That error's share from the basis isn't measured for this crystal, but is taken as 40% of the correction, and at least 0.25 eV."], "uncertainty_of_the_calculation": {"band gap": "0.25 eV"}}}, "run_times": {"this_calculation": ["G₀W₀@PBE quasiparticle energies with their ground state (20 atoms, 8 k-points, 962 bands, 100 eV screening cutoff): 8.9 min on 4 vCPUs (AMD EPYC).", "G₀W₀@PBE quasiparticle energies with their ground state (20 atoms, 18 k-points, 962 bands, 100 eV screening cutoff): 14 min on 16 vCPUs (Intel Xeon).", "G₀W₀@PBE quasiparticle energies without the basis correction, with their ground state (20 atoms, 18 k-points, 962 bands, 100 eV screening cutoff): 63 s on 16 vCPUs (Intel Xeon).", "G₀W₀@PBE quasiparticle energies with the basis correction, with their ground state (20 atoms, 18 k-points, 592 bands, 101 eV screening cutoff): 57 s on 16 vCPUs (Intel Xeon).", "r²SCAN single point with band energies, 2 runs (20 atoms, 24 k-points): 9 s (bands at 1 k-point) and 11 s (bands at 7 k-points) on 4 vCPUs (AMD EPYC).", "r²SCAN+SOC single point with band energies (20 atoms, 24 k-points, with a search for the band edges over many further k-points): 14 s on 16 vCPUs (AMD EPYC).", "Together these used 5.0 vCPU-hours."]}}